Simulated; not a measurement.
{"formula": "Y2ScAs3", "space_group": "I4/mmm", "property": "band gap", "method": {"name": "HSE06, without phonons or spin–orbit coupling", "program": "dft", "known_error": "In our tests HSE06 closed several narrow gaps, of up to 0.3 eV, and an optical one of 0.75 eV. A zero can also be false where the real crystal has a lower symmetry."}, "values": {"band_gap_eV": 0.0}, "structure": {"cell": {"a": 4.051, "c": 17.112}, "sites": [["Y", "4e", 0, 0, 0.3341], ["Sc", "2a", 0, 0, 0], ["As", "2b", 0, 0, 0.5], ["As", "4e", 0, 0, 0.1626]], "relaxed_in": "r²SCAN", "starting_structure": "a calculated one from the Alexandria database"}, "ground_state": {"method": "r²SCAN", "program": "dft", "energy_above_hull_meV_per_atom": 33, "band_gap_eV": 0.0, "magnetic_order": "none"}, "run_times": {"this_property": ["HSE06 single point with band energies (6 atoms, 147 k-points, bands at 3 k-points): 19 s on 16 vCPUs (AMD EPYC)."]}}